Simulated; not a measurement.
{"material": "W(110) on Sr-ended SrHfO₃(010) (orthorhombic perovskite structure)", "family": "metal films on oxides and halides", "design": {"metal": "W(110)", "substrate": "SrHfO3(010):Sr"}, "interface": "W(110) on Sr-ended SrHfO₃(010) (orthorhombic perovskite structure)", "metal_structure": "bcc", "model": "A clean film on a clean face, at 0 K. It is strained to a common cell with at least six of its atoms to a layer, and never to a smaller one or a multiple of that, even where the two lattices match, so it usually meets the face at many different sites. The work of adhesion is the work to part them, or twice the metal's surface energy if that is less. The contact angle follows from it by the Young–Dupré equation.", "method": "r²SCAN+rVV10 with PAW at 450 eV, in the DFT code. The learned potential PET-MAD searched for the face's reconstruction and the film's placing, and DFT relaxed the lowest that it found, with the ceramic's lower half held and the film's outer layers rigid. There is no dipole correction. Each material's crystal and surface energy, and an insulator's band edges, were calculated once beforehand, and aren't among this design's timed runs.", "check_against_measurements": {"summary": "The work of adhesion was compared with published wetting, mostly read at second hand (Harding 1970, Ogino 1973, Li 1992, Gladkikh 2015, and others). Nearly all is of liquid drops, whose works were divided by 0.78, the median ratio of the liquids' measured tensions to the calculated surface energies. On 46 pairs, changes were 0.73 J/m² off, against 0.84 for predicting none, but changes of substrate alone were no better than predicting none, and Fe, Co and Ni on silica came out about 1 J/m² too low. So the least change is supported only for a change of metal. A single contact angle, fitted to all pairs, does better, at 0.60. Pairs that reacted in the laboratory were left out, though some are allowed here, such as Ti on MgO. The angle was not scored, and the height and the barrier are unchecked. Three pairs that were found later, on Y₂O₃ and BaTiO₃, were missed by 0.4 to 0.6 J/m², and leave those figures nearly as they are. Only 16 of the listed crystals were compared, so the rest are unchecked, as are films of Sb, Bi and compounds.", "properties": {"work of adhesion": {"bar": "missed, with an error in a change of 0.73 J/m² where at most 0.45 was allowed, and 73% of signs right where 80% were needed", "least_change_taken_as_resolved": "0.8 J/m²"}}, "failed": {"a work of adhesion's change between two substrates": "an error in a change of 0.68 J/m², against a bar of 0.45 and 0.60 for predicting no change"}}, "warnings": ["This face's ending names its highest atoms, or an ionic crystal's highest cation, which needn't make up its whole outer plane."], "work_of_adhesion_J_per_m2": 1.21, "work_to_part_J_per_m2": 1.21, "work_to_part_before_sides_relax_J_per_m2": 2.1, "work_to_part_by_PET_MAD_J_per_m2": 0.8, "given_back_as_sides_relax_J_per_m2": {"film": 0.57, "ceramic": 0.32}, "contact_angle_degrees": 134, "metal_surface_energy_J_per_m2": 3.91, "ceramic_surface_energy_mean_of_both_faces_J_per_m2": 1.52, "first_layer_above_highest_ceramic_atom_angstrom": 2.37, "first_layer_to_nearest_ceramic_atom": {"W–Sr": {"least_angstrom": 2.98, "mean_angstrom": 3.23, "film_atoms": 9, "film_atoms_near_the_least": 6, "near_means_within_angstrom": 0.35}, "W–O": {"least_angstrom": 2.1, "mean_angstrom": 2.97, "film_atoms": 9, "film_atoms_near_the_least": 3, "near_means_within_angstrom": 0.35}, "W–Hf": {"least_angstrom": 4.19, "mean_angstrom": 4.74, "film_atoms": 9, "film_atoms_near_the_least": 3, "near_means_within_angstrom": 0.35}}, "in_the_top_angstrom_of_a_cell_of_the_bare_face": "2 O and 2 Sr", "area_angstrom2": 66.5, "film_principal_strains": [0.0534, -0.007], "angle_as_laid_between_film_shortest_in_plane_bond_and_face_shortest_repeat_degrees": 26.5, "k_mesh": [3, 3, 1], "electron_barrier_with_HSE06_edges_eV": 1.54, "ceramic_HSE06_gap_on_its_mesh_eV": 5.88, "barrier_range_over_the_middle_atoms_eV": 0.69, "barrier_definition": "The bulk's HSE06 conduction edge, lined up on the electrostatic potential at the slab's middle atoms, less the slab's r²SCAN+rVV10 Fermi level. The range is the span of those atoms' line-ups. That span is between single sites of a thin, relaxed slab, and isn't the mean's error. In 173 test designs the innermost atoms alone moved the mean by at most about 0.25 eV.", "bulk_HSE06_and_r2SCAN_edges_seconds_on_16_CPUs": 79, "crystals": ["SrHfO₃ is indexed in Pnma, with a = 5.781 Å, b = 8.139 Å, c = 5.754 Å, as DFT relaxed it. It started from the Materials Project's entry mp-3378, which PET-MAD relaxed first."], "structure_relaxed_by_PET_MAD": {"cell_angstrom": [[5.754, 5.781, 0.0], [-5.754, 5.781, 0.0], [0.0, 0.0, 26.41]], "elements": ["Sr", "Sr", "Sr", "Sr", "O", "O", "O", "O", "O", "O", "O", "O", "Hf", "Hf", "Hf", "Hf", "O", "O", "O", "O", "Sr", "Sr", "Sr", "Sr", "O", "O", "O", "O", "O", "O", "O", "O", "Hf", "Hf", "Hf", "Hf", "O", "O", "O", "O", "W", "W", "W", "W", "W", "W", "W", "W", "W", "W", "W", "W", "W", "W", "W", "W", "W", "W", "W", "W", "W", "W", "W", "W", "W", "W", "W", "W", "W", "W", "W", "W", "W", "W", "W", "W"], "positions_angstrom": [[-0.124, 5.697, 11.573], [0.053, -0.002, 11.525], [-2.941, 2.79, 11.485], [3.005, 2.981, 11.6], [-0.492, 2.909, 11.874], [-0.233, 9.035, 11.798], [-2.676, 5.264, 11.903], [3.331, 5.878, 11.879], [1.403, 7.187, 10.007], [1.514, 1.485, 10.096], [-4.371, 4.362, 9.825], [1.406, 4.346, 10.102], [-2.9, 5.709, 9.782], [2.863, 5.754, 9.773], [-0.02, 8.666, 9.811], [0.012, 2.86, 9.797], [-1.387, 1.377, 9.503], [-1.426, 7.15, 9.737], [-1.452, 4.284, 9.466], [4.199, 4.245, 9.448], [2.909, 8.519, 7.725], [-2.844, 8.519, 7.725], [-0.032, 5.629, 7.725], [-0.032, 11.41, 7.725], [2.471, 5.868, 7.725], [-3.282, 5.868, 7.725], [0.405, 8.758, 7.725], [0.405, 2.977, 7.725], [-1.515, 4.258, 6.043], [-1.515, 10.039, 6.043], [4.392, 7.149, 6.042], [-1.362, 7.149, 6.042], [0.056, 8.648, 5.801], [0.056, 2.867, 5.801], [-2.933, 5.758, 5.801], [2.821, 5.758, 5.801], [1.328, 10.22, 5.5], [1.328, 4.439, 5.5], [1.549, 7.33, 5.503], [-4.205, 7.33, 5.503], [3.033, 10.753, 13.939], [1.693, 8.004, 14.389], [6.206, 11.221, 14.478], [1.073, 12.487, 14.401], [-0.233, 9.878, 14.25], [4.281, 13.137, 14.47], [5.115, 8.695, 13.905], [-2.298, 11.76, 13.912], [2.307, 15.072, 14.49], [4.571, 10.836, 16.464], [3.323, 8.337, 16.364], [2.051, 5.781, 16.516], [2.675, 12.782, 16.496], [1.386, 10.252, 16.439], [0.132, 7.711, 16.51], [0.733, 14.73, 16.522], [-0.541, 12.199, 16.418], [-1.782, 9.672, 16.474], [2.99, 10.577, 18.675], [1.712, 8.008, 18.675], [6.187, 11.22, 18.675], [1.072, 12.504, 18.675], [-0.206, 9.935, 18.675], [4.269, 13.147, 18.675], [4.908, 8.65, 18.675], [-2.124, 11.862, 18.675], [2.351, 15.074, 18.675], [4.589, 10.898, 20.91], [3.31, 8.329, 20.91], [2.031, 5.76, 20.91], [2.671, 12.825, 20.91], [1.392, 10.256, 20.91], [0.114, 7.687, 20.91], [0.753, 14.752, 20.91], [-0.526, 12.183, 20.91], [-1.804, 9.614, 20.91]]}, "structure_relaxed_by_DFT": {"cell_angstrom": [[5.754, 5.781, 0.0], [-5.754, 5.781, 0.0], [0.0, 0.0, 26.41]], "elements": ["Sr", "Sr", "Sr", "Sr", "O", "O", "O", "O", "O", "O", "O", "O", "Hf", "Hf", "Hf", "Hf", "O", "O", "O", "O", "Sr", "Sr", "Sr", "Sr", "O", "O", "O", "O", "O", "O", "O", "O", "Hf", "Hf", "Hf", "Hf", "O", "O", "O", "O", "W", "W", "W", "W", "W", "W", "W", "W", "W", "W", "W", "W", "W", "W", "W", "W", "W", "W", "W", "W", "W", "W", "W", "W", "W", "W", "W", "W", "W", "W", "W", "W", "W", "W", "W", "W"], "positions_angstrom": [[-0.153, 5.681, 11.538], [0.055, 0.016, 11.503], [-2.961, 2.8, 11.492], [3.023, 3.031, 11.561], [-0.537, 2.895, 11.854], [-0.247, 9.082, 11.768], [-2.67, 5.269, 11.873], [3.373, 5.876, 11.844], [1.402, 7.194, 10.004], [1.522, 1.502, 10.096], [-4.375, 4.37, 9.803], [1.401, 4.355, 10.1], [-2.899, 5.714, 9.795], [2.87, 5.765, 9.786], [-0.018, 8.674, 9.798], [0.005, 2.862, 9.804], [-1.382, 1.379, 9.48], [-1.424, 7.158, 9.712], [-1.449, 4.29, 9.46], [4.192, 4.244, 9.429], [2.909, 8.519, 7.725], [-2.844, 8.519, 7.725], [-0.032, 5.629, 7.725], [-0.032, 11.41, 7.725], [2.471, 5.868, 7.725], [-3.282, 5.868, 7.725], [0.405, 8.758, 7.725], [0.405, 2.977, 7.725], [-1.515, 4.258, 6.043], [-1.515, 10.039, 6.043], [4.392, 7.149, 6.042], [-1.362, 7.149, 6.042], [0.056, 8.648, 5.801], [0.056, 2.867, 5.801], [-2.933, 5.758, 5.801], [2.821, 5.758, 5.801], [1.328, 10.22, 5.5], [1.328, 4.439, 5.5], [1.549, 7.33, 5.503], [-4.205, 7.33, 5.503], [3.035, 10.711, 13.993], [1.676, 7.975, 14.381], [6.233, 11.201, 14.433], [1.113, 12.483, 14.388], [-0.219, 9.859, 14.211], [4.303, 13.118, 14.43], [5.103, 8.676, 13.946], [-2.263, 11.775, 13.972], [2.33, 15.05, 14.439], [4.583, 10.834, 16.424], [3.353, 8.332, 16.347], [2.066, 5.761, 16.473], [2.691, 12.777, 16.463], [1.407, 10.241, 16.408], [0.131, 7.686, 16.474], [0.766, 14.731, 16.473], [-0.534, 12.171, 16.377], [-1.766, 9.644, 16.434], [3.008, 10.564, 18.634], [1.729, 7.994, 18.634], [6.204, 11.206, 18.634], [1.09, 12.491, 18.634], [-0.189, 9.922, 18.634], [4.286, 13.133, 18.634], [4.926, 8.637, 18.634], [-2.106, 11.848, 18.634], [2.369, 15.06, 18.634], [4.606, 10.885, 20.869], [3.328, 8.316, 20.869], [2.049, 5.746, 20.869], [2.688, 12.812, 20.869], [1.41, 10.243, 20.869], [0.131, 7.673, 20.869], [0.77, 14.739, 20.869], [-0.508, 12.17, 20.869], [-1.787, 9.6, 20.869]]}, "run_times": ["search of a film's placings with PET-MAD (76 atoms): 83 s on 16 vCPUs (AMD EPYC).", "r²SCAN+rVV10 relaxation of a slab, 5 runs (36 to 76 atoms): 25 to 304 s each on 16 vCPUs (AMD EPYC).", "r²SCAN+rVV10 levels of a slab (76 atoms): 53 s on 16 vCPUs (AMD EPYC)."]}